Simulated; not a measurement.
{"formula": "LiBiTi2O6", "space_group": "R3", "property": "spin–orbit splittings at the band edges", "method": {"name": "r²SCAN with spin–orbit coupling", "program": "dft", "known_error": "In our tests on 11 semiconductors with no atom heavier than tellurium, r²SCAN's split-off energies were typically 5% under the measured ones (in Carrier and Wei, arXiv:cond-mat/0403409), while its gaps are usually too narrow, and its spin splittings have had only one test against measurement (Sakano et al., arXiv:1205.3005)."}, "notes": ["The bands, and so the gap, were made self-consistent with spin–orbit coupling, with no atom moved.", "Coordinates of k are in the reciprocal axes of the conventional cell.", "The remaining notes are on the crystal's structure and ground state.", "With spin–orbit coupling a gap in r²SCAN is usually too narrow, so it needn't be nearer the real one than the gap without."], "values": {"r²SCAN_gap_without_the_coupling_eV": 3.07, "r²SCAN_gap_with_the_coupling_eV": 2.92, "valence_top_at": "near k = (0.25, −0.15, 1.49)", "conduction_bottom_at": "near k = (0.08, −0.05, 1.5)", "valence_spin_splitting_meV": 6, "conduction_spin_splitting_meV": 79, "conduction_spin_splitting_coefficient_α_eV_Å": 0.42}, "structure": {"cell": {"a": 5.383, "c": 13.684}, "sites": [["Li", "3a", 0, 0, 0], ["Bi", "3a", 0, 0, 0.4799], ["Ti", "3a", 0, 0, 0.2099], ["Ti", "3a", 0, 0, 0.7095], ["O", "9b", 0.0881, 0.3441, 0.2712], ["O", "9b", 0.1058, 0.7645, 0.7734]], "relaxed_in": "r²SCAN", "starting_structure": "a calculated one from the Materials Project"}, "ground_state": {"method": "r²SCAN", "program": "dft", "energy_above_hull_meV_per_atom": 59, "magnetic_order": "none"}, "notes_on_the_results": {"notes": ["Without the coupling, neither edge is a threefold level that lies clear of the other bands, so no split-off energy is given.", "Spins at the valence edge: the band's two branches lie 6.0 meV apart. The edge is a valley away from the k-points at which time reversal makes them meet, so it has no linear coefficient.", "Spins at the conduction edge: the band's two branches lie 79 meV apart. The edge lies 0.096 Å⁻¹ from the zone-boundary point k = (0, 0, 1.5), where time reversal makes them meet, and 20 meV lower than the band there. Near that point they part by 2αk, with a linear coefficient α of 0.42 eV Å across [0 0 1] and next to nothing along it. The spins point towards the point or away from it, in a radial pattern. Their component along any one axis makes up at most 50% of their squared length, with each direction of k weighted by its splitting squared. Rashba's pattern makes up 11% of the spins' squared length, with the same weights.", "The remaining notes are on the crystal's structure and ground state.", "Without spin–orbit coupling, a wide gap in r²SCAN of an oxide of Bi is typically within about 10% of the measured edge of absorption."]}, "run_times": {"this_property": ["r²SCAN+SOC single point with band energies (10 atoms, 98 k-points, with a search for the band edges over many further k-points): 27 s on 16 vCPUs (Intel Xeon)."]}}